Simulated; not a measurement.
{"series": "Loss of OH2 from M(OMe)4(OH2) as a neutral molecule, in the gas", "what_changes": "the central atom, M", "about": "These values are gathered from the members' own records, and the series may have further members that aren't given here. A pair of members is compared in the methods that have both. The methods disagree on it if two put it in opposite orders, each by more than any stated margin, and it's otherwise too close to tell if one is within that margin. Signs are counted likewise. A percentage is null where the mean size is within the margin. Agreement between methods doesn't show that they're right.", "quantities": [{"quantity": "the reaction's enthalpy at 298 K, in kJ/mol", "methods_and_checks": ["Single points, in Gaussian bases, on PBE0-D3(BJ) structures, with shared vibrational and spin–orbit terms. CCSD(T) is in a triple-zeta basis, with MP2's correction to quadruple zeta. A member may never have been made. The check that follows covers only the members that are marked as within it. On 25 measured binding enthalpies of neutral ligands (mostly CO on transition metals, and amines and ethers on group 13), ωB97M-V is off by a mean of 13 kJ/mol (12%), and misses the marks that were set beforehand."], "members": [{"member": "Ti(OMe)4(OH2)", "ωB97M-V": 36.0, "PBE0-D3(BJ)": 30.5, "r²SCAN-D4": 37.6, "ωB97M(2)": 36.9, "CCSD(T)": 39.2}, {"member": "Zr(OMe)4(OH2)", "ωB97M-V": 41.1, "PBE0-D3(BJ)": 36.3, "r²SCAN-D4": 43.6, "ωB97M(2)": 40.2, "CCSD(T)": 40.4}, {"member": "Hf(OMe)4(OH2)", "ωB97M-V": 45.0, "PBE0-D3(BJ)": 39.4, "r²SCAN-D4": 46.5, "ωB97M(2)": 44.6, "CCSD(T)": 42.5}], "agreement": {"margin": 4.0, "all methods": {"on_each_member's_sign": {"agree": 3, "disagree": 0}, "on_each_pair's_order": {"agree": 0, "disagree": 0, "too_close_to_tell": 3}}, "PBE0-D3(BJ) against ωB97M-V": {"on_each_member's_sign": {"agree": 3, "disagree": 0}, "on_each_pair's_order": {"agree": 2, "disagree": 0, "too_close_to_tell": 1}, "mean_difference": -5.3, "mean_absolute_difference_as_percent_of_the_mean_size": 13.0, "mean_absolute_difference_in_changes_between_members_as_percent_of_their_mean_size": 8.9}, "r²SCAN-D4 against ωB97M-V": {"on_each_member's_sign": {"agree": 3, "disagree": 0}, "on_each_pair's_order": {"agree": 2, "disagree": 0, "too_close_to_tell": 1}, "mean_difference": 1.87, "mean_absolute_difference_as_percent_of_the_mean_size": 4.6, "mean_absolute_difference_in_changes_between_members_as_percent_of_their_mean_size": 11.1}, "ωB97M(2) against ωB97M-V": {"on_each_member's_sign": {"agree": 3, "disagree": 0}, "on_each_pair's_order": {"agree": 1, "disagree": 0, "too_close_to_tell": 2}, "mean_difference": -0.133, "mean_absolute_difference_as_percent_of_the_mean_size": 1.8, "mean_absolute_difference_in_changes_between_members_as_percent_of_their_mean_size": 20.0}, "CCSD(T) against ωB97M-V": {"on_each_member's_sign": {"agree": 3, "disagree": 0}, "on_each_pair's_order": {"agree": 0, "disagree": 0, "too_close_to_tell": 3}, "mean_difference": 0.0, "mean_absolute_difference_as_percent_of_the_mean_size": 5.2, "mean_absolute_difference_in_changes_between_members_as_percent_of_their_mean_size": 63.3}}}, {"quantity": "the length of the bond that breaks, in Å", "methods_and_checks": ["Relaxed in PBE0-D3(BJ), in the DFT code. On 33 measured gas-phase bond lengths, PBE0-D3(BJ) is off by a mean of 0.009 Å (0.5%), and passes the marks that were set beforehand."], "members": [{"member": "Ti(OMe)4(OH2)", "PBE0-D3(BJ)": 2.386}, {"member": "Zr(OMe)4(OH2)", "PBE0-D3(BJ)": 2.442}, {"member": "Hf(OMe)4(OH2)", "PBE0-D3(BJ)": 2.408}]}]}